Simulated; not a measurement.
{"formula": "Ba2LaMoO6", "space_group": "C2/m", "property": "refractive index and optical absorption", "method": {"name": "r²SCAN+U by independent particles, moved to HSE06's gap, without excitons, local fields, phonons or spin–orbit coupling", "program": "dft", "known_error": "We have no test on magnets, and in our tests on 54 other crystals with direct gaps over 1.2 eV, it missed the refractive index measured below the gap by 3% on average."}, "notes": ["Those differ slightly, which adds to the error of any difference between the runs, and can by itself fail a check.", "In a magnet one shift for all transitions is crude, and those within an ion's own shell, which colour many such crystals, are missing. r²SCAN+U misplaces the f levels of La, so the transitions from or to them are unreliable.", "The onsets share the error of HSE06's gap. In our one test on a magnet of a 4d or 5d metal HSE06's gap was about 2 eV wider than the measured one, and in 44 magnetic insulators of 3d metals it missed by 0.7 eV on average.", "The remaining notes are on the crystal's structure and ground state.", "The gap in r²SCAN+U may be too narrow, but a U on Mo or W can also open a gap in a crystal that is really a metal.", "r²SCAN+U can choose the wrong magnetic order, or give one to a crystal that really has none.", "A U can give moments to a compound with one d electron that really has none, as it does the metal SrVO₃, and VO₂, whose ions really pair."], "caution": "Some of these results are doubtful; see the notes after them.", "values": {"refractive_index_at_long_wavelengths": 2.19, "electronic_permittivity": 4.79, "refractive_index_at_589_nm": 2.27, "refractive_index_at_589_nm_by_polarisation": {"at 26° from a": 2.24, "at 18° from b": 2.26, "at 54° from c": 2.32}, "birefringence_at_long_wavelengths": 0.062, "birefringence_at_589_nm": 0.076, "abbe_number": null, "onset_of_direct_absorption_at_1_per_μm_eV": 3.11, "onset_above_band_gap_eV": 1.71, "onset_of_direct_absorption_at_10_per_μm_eV": 3.16, "direct_absorption_at_589_nm_per_μm": 0.22, "efficiency_of_an_ideal_solar_cell_0.5_μm_thick_by_direct_absorption_percent": 5.7}, "structure": {"cell": {"a": 10.435, "b": 6.107, "c": 6.168, "beta": 125.54}, "sites": [["Ba", "4i", 0.2471, 0, 0.7376], ["La", "2a", 0, 0, 0], ["Mo", "2d", 0, 0.5, 0.5], ["O", "4i", 0.2807, 0, 0.2126], ["O", "8j", 0.0385, 0.2666, 0.3105]], "relaxed_in": "r²SCAN+U (U = 2.7 eV on Mo)", "starting_structure": "a calculated one, made by putting other elements into a structure from the Materials Project or the Crystallography Open Database and relaxing it with the learned potential PET-OMat"}, "ground_state": {"method": "r²SCAN+U", "program": "dft", "energy_above_hull_meV_per_atom": 16, "magnetic_order": "antiferromagnetic"}, "notes_on_the_results": {"notes": ["Every transition is moved up by 0.33 eV, which makes the least direct gap 1.45 eV, as in HSE06. The band gap in HSE06 is 1.40 eV, and without phonons nothing is absorbed between the two.", "The transition across r²SCAN+U's least direct gap is forbidden or nearly so: its Kane energy 2|p|²/m is under 0.01 eV. The first transition at that point whose mean Kane energy is 1 eV or more lies 2.75 eV higher.", "Direct absorption that is under 1 per μm, but can still matter in a thick piece, begins at the least direct gap of 1.45 eV.", "Some polarisation reaches 1 per μm at 3.10 eV, and at 3.61 eV all of them do, a spread of 0.51 eV. The first polarisation lies at 35° from b and the last at 36° from a, 39° apart. In between, the strongest absorption falls back to 1.9 per μm, at 3.38 eV.", "Up to 8 eV, the mean ε₂, smoothed by 0.1 eV, has peaks of 1.1 at 3.2 eV, 4.5 at 5.1 eV and 6.4 at 7.0 eV.", "Light of 589 nm lies above the direct gap, so the index there is the real part of a complex one, which we haven't tested and which can change fast with the wavelength. The mean index rises by 0.0824 from 656 to 486 nm, for an Abbe number of 15.4, which doesn't count, since the crystal absorbs at or near those wavelengths.", "Sunlight (AM1.5G) offers 33.0 mA/cm² above the band gap of 1.40 eV, of which a film 500 nm thick on a mirror, with no reflection at its front, absorbs 5.9. With only the radiative loss of a perfect absorber with that gap, a film's efficiency would be 5.7%.", "HSE06 can hold up moments and open a false gap in a compound of a 4d or 5d metal that is really a metal, as many ruthenates and molybdates are."]}, "run_times": {"this_property": ["HSE06 single point with band energies (20 atoms, 24 k-points, bands at 7 k-points, spin-polarised): 81 s on 16 vCPUs (AMD EPYC).", "PBEsol+U single point, 2 runs (20 atoms, 8 k-points, spin-polarised): 12 s each on 4 vCPUs (AMD EPYC).", "PBEsol+U search for the lowest filling of the orbitals (20 atoms, 8 k-points, spin-polarised, light settings): 97 s on 4 vCPUs (AMD EPYC).", "HSE06 single point with band energies (20 atoms, 24 k-points, bands at 7 k-points, spin-polarised): 9.8 min on 16 vCPUs (AMD EPYC).", "r²SCAN+U single point with independent-particle optics, 2 runs (20 atoms, 108 k-points, spin-polarised): 88 s (1 k-point for the optics, 81 empty bands) and 33 min (120 empty bands, k·p interpolation between the k-points) on 16 vCPUs (AMD EPYC).", "Together these used 12 vCPU-hours."]}}